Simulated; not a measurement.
{"formula": "Ag5Mg3F12", "space_group": "P-62m", "property": "a calculation that gave no result", "of": {"calculation": "the phonons' Boltzmann equation", "settings": {"functional": "r2SCAN", "temperature": 300, "grain": 100}}, "method": {"name": "the phonons' Boltzmann equation, for the crystal as relaxed in r²SCAN", "program": "dft"}, "notes": ["The remaining notes are on the crystal's structure and ground state.", "Without a U, r²SCAN can turn an insulating oxide or halide with moments into a metal.", "r²SCAN can give a metal moments that are too large, or that the real one lacks, and can choose the wrong order."], "caution": "The crystal's structure or ground state is in some doubt; see the notes after the results.", "structure": {"cell": {"a": 9.786, "c": 3.083}, "sites": [["Ag", "2c", "1/3", "2/3", 0], ["Ag", "3f", 0.2782, 0, 0], ["Mg", "3g", 0.6592, 0, 0.5], ["F", "3f", 0.5319, 0, 0], ["F", "3f", 0.7946, 0, 0], ["F", "6k", 0.213, 0.4459, 0.5]], "relaxed_in": "r²SCAN", "starting_structure": "a calculated one from the Alexandria database"}, "ground_state": {"method": "r²SCAN", "program": "dft", "energy_above_hull_meV_per_atom": 33, "magnetic_order": "ferromagnetic", "kind_of_order_is_decided_in_this_method": false}, "notes_on_the_results": {"notes": ["The conductivity isn't settled, since in 2 of the first 2 pairs of displaced supercells the electrons settled with other magnetic moments than the crystal's at rest. The supercells have other k-points and another smearing than the ground state, which can change a metal's moments too.", "The remaining notes are on the crystal's structure and ground state.", "The magnetic order is undecided, since the lowest states are too close to rank with confidence."]}, "run_times": {"this_calculation": ["Drawing of randomly displaced supercells: 2 s on 4 vCPUs (AMD EPYC).", "r²SCAN single point, 4 runs (spin-polarised): from 51 s (60 atoms, 3×3×3 k-mesh) to 2.0 min (100 atoms, 18 k-points) on 16 vCPUs (AMD EPYC), summing to 5.4 min.", "Together these used 86 vCPU-minutes."]}}